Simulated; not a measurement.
{"material": "amorphous Si oxynitride with 90% N", "nominal_atomic_percent": {"N": 52.17, "O": 5.8, "Si": 42.03}, "how_its_cells_were_made": "The learned potential PET-MAD-S 1.6 cooled 6 melts of about 100 atoms (starting temperature 3800 to 4100 K) at 83 to 91 K/ps, with its pressure corrected to DFT's, to 45% of their starting temperature, and then to 300 K in a few ps. VASP, in r²SCAN+rVV10 without spin, then relaxed each glass's atoms and volume at 0 K. Springs kept the hot anions from pairing. So fast a quench leaves more disorder than a real glass has, and the composition may really crystallise or unmix.", "cell": "Number 5 of 6. One cell's values scatter about the glass's.", "atoms_in_the_cell": {"N": 52, "O": 6, "Si": 42}, "structure": {"method": "A learned potential's quench, last relaxed in r²SCAN+rVV10 by our DFT code.", "cubic_cell_side_angstrom": 10.25, "positions_angstrom": {"N": [[3.73, 3.86, 1.3], [3.23, 2.88, 8.99], [5.4, 8.89, 6.68], [3.33, 0.29, 5.42], [4.28, 0.37, 8.07], [3.16, 8.83, 1.68], [4.23, 2.84, 4.26], [0.86, 9.18, 6.42], [2.18, 1.76, 2.52], [1.66, 7.45, 3.89], [3.32, 5.48, 7.9], [4.69, 6.09, 0.06], [2.28, 0.51, 10.04], [9.99, 5.8, 0.78], [9.37, 7.56, 4.82], [7.29, 9.28, 4.54], [8.26, 1.77, 0.29], [5.98, 3.6, 9.42], [10.01, 3.57, 5.61], [0.17, 0.47, 1.61], [3.37, 8.26, 9.06], [1.0, 3.18, 0.82], [7.22, 0.69, 8.22], [8.93, 5.67, 6.54], [6.97, 5.89, 8.33], [5.98, 1.34, 5.8], [4.54, 0.41, 3.11], [1.0, 8.26, 0.69], [5.56, 5.48, 2.87], [8.34, 5.62, 3.27], [7.29, 6.87, 0.79], [7.12, 1.16, 2.85], [5.92, 9.39, 1.53], [7.88, 3.31, 7.34], [8.42, 1.36, 5.49], [9.48, 2.34, 3.2], [0.5, 4.17, 8.42], [1.77, 4.29, 3.67], [7.34, 3.57, 1.7], [10.21, 9.76, 3.96], [5.34, 4.06, 6.57], [9.89, 7.39, 8.58], [3.82, 5.91, 5.01], [2.41, 3.83, 6.36], [8.42, 9.4, 0.15], [1.35, 1.59, 4.81], [2.94, 6.19, 2.26], [8.18, 8.32, 7.11], [6.08, 8.27, 9.32], [6.7, 6.75, 5.23], [9.04, 8.11, 2.25], [7.14, 3.57, 4.46]], "O": [[1.77, 1.28, 7.48], [1.95, 6.14, 9.87], [5.13, 1.68, 0.68], [4.78, 7.95, 3.68], [8.65, 4.17, 9.71], [9.8, 0.04, 8.5]], "Si": [[3.82, 4.86, 6.36], [6.23, 6.58, 9.72], [8.78, 8.78, 3.79], [2.23, 4.05, 8.06], [2.93, 1.24, 8.62], [7.43, 3.27, 0.03], [5.58, 3.02, 5.17], [4.88, 9.0, 8.38], [3.39, 6.52, 9.22], [6.87, 8.34, 5.97], [7.01, 4.54, 3.02], [2.08, 7.65, 2.22], [8.67, 6.48, 1.77], [7.14, 0.7, 4.52], [5.28, 6.52, 4.25], [5.7, 0.81, 1.94], [8.38, 6.21, 4.95], [9.45, 4.14, 7.11], [2.56, 9.11, 0.1], [4.71, 0.2, 6.39], [1.38, 3.33, 5.1], [4.5, 3.05, 10.2], [0.44, 1.07, 3.34], [8.77, 2.83, 4.71], [8.39, 0.49, 9.35], [4.6, 9.06, 2.55], [10.22, 4.24, 10.13], [7.5, 1.64, 6.95], [0.58, 8.4, 4.87], [4.33, 5.43, 1.62], [1.74, 0.45, 6.09], [9.76, 9.23, 1.17], [2.49, 5.87, 3.9], [8.26, 2.1, 2.01], [3.43, 1.4, 3.96], [1.4, 1.44, 0.96], [9.78, 8.91, 7.61], [0.5, 6.88, 9.96], [2.21, 3.49, 2.14], [6.5, 4.26, 7.85], [6.98, 8.59, 0.5], [8.42, 6.76, 7.76]]}}, "density": {"method": "The volume that VASP's r²SCAN+rVV10 gave after the learned potential's quench.", "known_error": "It was 4% from the measured density (root mean square) in 45 oxide glasses and dense films.", "g_per_cm3": 3.09}, "thermal_conductivity": {"method": "Calculated by the harmonic theory of Allen and Feldman, in r²SCAN+rVV10 without spin, by our plane-wave PAW DFT code. That relaxed the cell's atoms again at its volume, to 0.003 eV/Å, and found its force constants by perturbation theory, at 500 eV and Γ. They were interpolated to 4×4×4 wavevectors, with the long-ranged forces of the Born charges. A mode's diffusivity sums its couplings to the others by the heat flux, and we gave that sum's delta function a Gaussian's standard deviation of 1.9 meV, which is four spacings of the lower half of the modes. The modes have Bose–Einstein statistics, and the structure is frozen at every temperature. Anharmonicity, the long free paths of sound waves, any electrons' heat and a film's interfaces are left out.", "known_error": "It usually reads low, and it failed its check on films. For about 55 bulk oxide glasses at room temperature, it gave a median 0.8 of the measured value, and 0.65 to 1.1 for eight in ten. About a quarter of those were measured as diffusivities, which we multiplied by our own heat capacities. For 19 oxide and nitride films the median was 0.8 too, but that range was 0.5 to 1.6, and it predicted the changes between one laboratory's films no better than assuming none. In–Zn and In–Ga–Zn oxides read 0.45 to 0.75, and no oxide of Hf or Zr could be checked. Other temperatures are nearly unchecked, and the cold values can be much lower still, as Si₃N₄'s was at 100 K.", "cautions": ["Some of these results are doubtful; see the notes after them."], "at_300_k_w_per_m_k": 1.56, "along_x_y_and_z_at_300_k_w_per_m_k": [1.46, 1.55, 1.66], "by_temperature_w_per_m_k": {"100 K": 0.537, "150 K": 0.904, "200 K": 1.19, "250 K": 1.4, "300 K": 1.56, "400 K": 1.77, "500 K": 1.9, "600 K": 1.98}, "notes_on_the_results": {"cautions": ["In this cell, halving or doubling the Gaussian changes the value at 100 K by 18%."]}}, "dielectric_response": {"method": "Perturbation theory in r²SCAN+rVV10 by our DFT code, on a shifted 2×2×2 mesh, with the ions' part from the harmonic modes at Γ. One soft mode can dominate that part in a cell.", "known_error": "These weren't themselves checked against measurements. In 356 oxide cells both constants were a median 2% above those of a method in VASP, whose static constant erred by about 25% against measured oxides. That one was 1.6 to 1.8 times too high for five of nine films with much La or Zr, and only 0.4 to 0.6 of the four highest measured constants, those of Nb₂O₅, SrTa₂O₆, LaLuO₃ and a bismuth borate.", "electronic_dielectric_constant": 4.03, "static_dielectric_constant": 8.33, "mean_born_charges_e": {"N": -2.45, "O": -2.09, "Si": 3.33}}, "run_times": ["r²SCAN+rVV10 relaxation, perturbation theory with a field and Allen–Feldman sums in our DFT code (100 atoms): 250 s on 16 vCPUs (AMD EPYC)."]}